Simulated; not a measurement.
{"fragment": "CH3CHC(O)CHCHCHC", "formula": "C7H7O", "face": "Rh(111)", "about": "Part of a network of reactions for the thermal atomic layer deposition of Rh on itself. The slab was cut from the crystal at rev-vdW-DF2's lattice (a = 3.811 Å), and is 6.6 Å thick, with its lowest 50% of atoms held. In rev-vdW-DF2's tests of this slab with Cl, CO and an adatom, a finer k-mesh than the energies' moved an energy of adsorption by up to 0.01 eV (0.6%), a wider cell (where the site was the same) by 0.04 eV (2.1%), and more held layers by 0.06 eV (3.0%), where the percentages are of those energies' mean size. The clean slab has no moment in rev-vdW-DF2, but r²SCAN+rVV10 has a magnetic state that is 3 meV an atom lower, which isn't used.", "method": "Plane-wave PAW DFT. rev-vdW-DF2 made the structures and vibrations, from starts that learned potentials proposed, and r²SCAN+rVV10, optB88-vdW and RPBE are single points on those structures. optB88-vdW is close kin to rev-vdW-DF2, so their agreement shows little, and RPBE has no dispersion, so it binds large fragments too weakly. A star marks what is adsorbed. Each fragment is alone in its cell on a clean face, where a film that grows is crowded and rough. Energies are electronic, with no zero-point energy unless they say so. The slab is Rh64, with its lowest 32 atoms held, in a cell of 1.01 nm² by 25 Å, with a dipole correction. Its k-mesh is 2×2 shifted for structures and 3×3 shifted for energies, which are extrapolated from a Gaussian smearing of 0.2 eV. Each energy had a search for lower electronic states. rev-vdW-DF2's also tested for a magnet, and the other methods have spin only where it found one. Free molecules and solids were relaxed in rev-vdW-DF2 too, in cells and meshes of their own, and each method has one cutoff for them and the slab. Atoms count as bonded within 1.22 times the sum of their covalent radii plus 0.1 Å, and hollows of different stacking aren't told apart. Wavenumbers are with the slab held still, so by the reduced mass the stretch of a bond to one of its atoms is too low, by up to about half where that atom is much the lighter.", "search": "The learned potential PET-MAD relaxed 112 starts, which were made by docking it at random sites. It then tried 96 changes to the lowest. Another learned potential relaxed 144 more starts. DFT relaxed 4 of the proposed structures.", "known_errors": ["Against 9 binding energies of H, O and small molecules on Ru, Rh and Ir, derived from measurements, the mean absolute error was 0.33 eV (29% of the mean size) in rev-vdW-DF2, 0.49 (43%) in r²SCAN+rVV10, 0.33 (29%) in optB88-vdW and 0.29 (25%) in RPBE. In rev-vdW-DF2, all of them were too strong. RPBE's error is mostly that of NH₃ and two alkanes, which it binds too weakly or not at all. In rev-vdW-DF2, 7 differences between them of over 0.2 eV (0.61 on average) were 25% off, and 100% had the right sign. So rev-vdW-DF2 missed our pass mark (0.2 eV and 25%, with differences under 50% off and 85% right in sign). Trends between faces are barely tested. No measured case had a halogen, a precursor or a large ligand, or was on Mo or a compound.", "A random 75 early fragments were searched again, about three times as hard and from another seed. In rev-vdW-DF2 that found a state over 0.1 eV lower (3% of a mean formation energy) in 6 of them, by at most 0.8 eV. The larger ones among them had had about 50 to 65 starts on PET-MAD, where later ones have 112."], "first_starts_that_became_something_else_on_PET-MAD": {"cyclo[C(O)CH(CH3)CCHCHCH]*": 2, "cyclo[C(CHCH3)CHCHCHCO]*": 1}, "formation_energy_eV": {"reaction": "7 CH4(g) + H2O(g) → CH3CHC(O)CHCHCHC* + 11.5 H2(g)", "rev-vdW-DF2": 5.92, "r²SCAN+rVV10": 6.4, "optB88-vdW": 5.95, "RPBE": 8.95, "range": "3.03 eV, 45% of their mean size (0.48 eV without RPBE)", "signs": "agree"}, "in_rev-vdW-DF2": {"bonded": "C to 3 Rh; C to 1 Rh (×3); O to 1 Rh", "bonds_to_the_slab_Å": {"C1–Rh(s)": [1.96, 1.98, 2.08], "C2–Rh(s)": [2.16], "C6–Rh(s)": [2.12], "O9–Rh(s)": [2.09], "C10–Rh(s)": [2.15]}, "own_bonds_Å": {"C1–C2": 1.43, "C2–C4": 1.45, "C4–C6": 1.43, "C6–C8": 1.47, "C8–O9": 1.31, "C8–C10": 1.46, "C10–C12": 1.51}, "bader_charge_e": -0.71, "bader_charges_e": {"C1": -0.34, "C2": -0.06, "C4": -0.06, "C6": -0.09, "C8": 0.68, "O9": -1.05, "C10": -0.08, "C12": 0.03}, "work_function_eV": {"clean": 5.43, "with_it": 4.64}, "d_band_centre_of_the_bonded_atoms_when_clean_eV": -1.77, "largest_move_of_a_slab_atom_Å": 0.18, "wavenumbers_cm-1": "68 89 153 192 220 237 272 299 311 359 411 431 445 482 500 602 640 678 793 820 853 865 868 957 991 1020 1047 1123 1135 1188 1240 1314 1319 1340 1353 1391 1413 1421 2881 2927 2975 2987 3013 3022 3037", "poses_and_their_eV_above_it_on_the_structures_mesh": [["C to 3 Rh; C to 1 Rh (×3); O to 1 Rh", 0.0], ["C to 3 Rh; C to 1 Rh (×5); O to 1 Rh", 0.01], ["C to 3 Rh; C to 1 Rh (×5); O to 1 Rh", 0.11], ["C to 3 Rh; C to 1 Rh (×2); O to 1 Rh", 0.26]], "structure_Å": "C1 0.00 0.00 1.32; C2 1.06 0.46 2.17; H3 0.93 1.36 2.78; C4 2.35 -0.20 2.21; H5 3.20 0.41 2.54; C6 2.56 -1.62 2.15; H7 1.73 -2.28 2.43; C8 3.91 -2.20 2.16; O9 4.97 -1.43 2.12; C10 4.06 -3.65 2.27; H11 3.14 -4.16 2.59; C12 5.31 -4.18 2.91; H13 5.40 -5.27 2.77; H14 5.30 -3.98 4.00; H15 6.22 -3.70 2.51; Rh(s) -0.05 -1.50 0.07; Rh(s) -1.36 0.86 0.17; Rh(s) 1.40 0.91 0.08; Rh(s) 2.67 -1.49 0.04; Rh(s) 5.40 -1.45 0.07; Rh(s) 4.04 -3.83 0.12"}, "run_times": ["a search for a fragment's poses with the learned potential PET-MAD (79 atoms): 761 s on 16 vCPUs (Intel Xeon).", "relaxations with a learned potential, and not DFT (79 atoms): 14 s on one shared H100.", "rev-vdW-DF2 relaxation of a slab, 5 runs (64 to 79 atoms): 27 to 448 s each on 16 vCPUs (AMD EPYC, Intel Xeon).", "rev-vdW-DF2 single point on a slab, with a search for lower electronic states, 4 runs (64 to 79 atoms): 18 to 611 s each on 16 vCPUs (AMD EPYC, Intel Xeon).", "r²SCAN+rVV10 single point on a slab, with a search for lower electronic states, 2 runs (64 to 79 atoms): 101 to 202 s each on 16 vCPUs (AMD EPYC).", "optB88-vdW single point on a slab, with a search for lower electronic states, 2 runs (64 to 79 atoms): 40 to 84 s each on 16 vCPUs (AMD EPYC, Intel Xeon).", "RPBE single point on a slab, with a search for lower electronic states, 2 runs (64 to 79 atoms): 29 to 36 s each on 16 vCPUs (AMD EPYC).", "rev-vdW-DF2 force constants of an adsorbate by finite differences in the DFT code, 3 runs (79 atoms): 620 to 1,700 s each on 16 vCPUs (Intel Xeon)."]}